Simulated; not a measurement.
{"formula": "Rb5AuO2Se", "space_group": "P4/mmm", "property": "effective masses", "method": {"name": "r²SCAN+rVV10 without spin–orbit coupling or phonons, as the bare bands' conductivity masses, averaged over each edge's carriers at 300 K", "program": "The DFT code and BoltzTraP2 26.3.1"}, "notes": ["A carrier's mass is the harmonic mean over directions.", "The distance to the next band is the least at one k-point, among the states within 0.1 eV of the edge.", "Spin–orbit coupling on its heavy atoms can change the masses markedly.", "The remaining notes are on the crystal's structure and ground state.", "In our tests on compounds of Rh, Ir, Pd, Pt or Au with oxygen or a halogen, the gap in r²SCAN+rVV10 was typically 30 to 50% narrower than HSE06's, which may itself be too wide.", "With spin–orbit coupling a gap in r²SCAN+rVV10 is usually too narrow, so it needn't be nearer the real one than the gap without."], "caution": "Some of these results are doubtful; see the notes after them.", "structure": {"cell": {"a": 5.518, "c": 9.347}, "sites": [["Rb", "1a", 0, 0, 0], ["Rb", "4i", 0, 0.5, 0.2538], ["Au", "1b", 0, 0, 0.5], ["O", "2g", 0, 0, 0.2863], ["Se", "1c", 0.5, 0.5, 0]], "relaxed_in": "r²SCAN+rVV10", "starting_structure": "a calculated one from the Alexandria database"}, "values": {"electron_mass_mₑ": 1.0, "electron_masses_by_direction_mₑ": {"in the ab plane": 0.84, "along c": 1.7}, "electron_density_of_states_mass_mₑ": 1.6, "effective_density_of_conduction_states_at_300_K_per_cm3": 5.1e+19, "conduction_bottom_at": "X", "distance_to_the_next_conduction_band_eV": 2.06, "hole_mass_mₑ": 2.8, "hole_masses_by_direction_mₑ": {"in the ab plane": 2.0, "along c": 10}, "hole_density_of_states_mass_mₑ": 7.0, "effective_density_of_valence_states_at_300_K_per_cm3": 4.6e+20, "valence_top_at": "Z", "distance_to_the_next_valence_band_eV": 0.0}, "ground_state": {"method": "r²SCAN+rVV10", "program": "dft", "energy_above_hull_meV_per_atom": 1, "magnetic_order": "none"}, "notes_on_the_results": {"notes": ["Two bands meet at the valence top, to within 5 meV.", "The gap of these bands, 1.30 eV, is well under HSE06's with spin–orbit coupling, 2.30, so their edges may be other states than the real ones, or have other shapes."], "on_the_method": {"known_error": "These bands' gap is far from HSE06's, which our tests don't cover, and a light band's mass can then be off by a factor of two or more."}}, "run_times": {"this_property": ["r²SCAN+rVV10 single point with band energies, 3 runs (9 atoms, 36 k-points): from 10 s (bands at 6 k-points) to 16 s (bands at 1 k-point) on 4 vCPUs (Intel Xeon), summing to 39 s.", "r²SCAN+rVV10 single point with band energies, 4 runs (9 atoms, 36 k-points): from 8 s (bands at 153 k-points) to 17 s (bands at 320 k-points) on 16 vCPUs (Intel Xeon), summing to 52 s.", "BoltzTraP2, band interpolation and Boltzmann transport (9 atoms, 3 bands, 395 irreducible k-points): 7 s on 4 vCPUs (AMD EPYC).", "Together these used 17 vCPU-minutes."]}}